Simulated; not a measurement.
{"material": "LaPt₅ on Ge(111)", "family": "metallic compounds on silicon and germanium", "design": {"semiconductor": "Ge", "face": "(111)", "contact": "LaPt5"}, "name": "LaPt₅ on Ge(111)", "semiconductor": "Ge", "semiconductor_face": "(111)", "contact": "LaPt5", "contact_structure": "relaxed from COD 1523073", "contact_space_group": "P6/mmm", "spin": "none, so any magnetic order is left out", "terminating_element": null, "segregated_element": null, "method": "Periodic cells of alternating semiconductor and contact, each with two interfaces and its own orientation of the contact, which takes the strain. The learned potential PET-MAD chose each cell's endings and arrangement. Our DFT code then relaxed all but the semiconductor's middle in r²SCAN (PAW, 480 eV). A barrier joins r²SCAN's Fermi level to the bulk's HSE06 band edges through the electrostatic potential in that middle, with spin–orbit coupling in the valence edge. It and the interface energy are means of the cell's two interfaces. The interface energy is against the bulk semiconductor and the strained contact, whose strain energy is the learned potential's, at the chemical potentials given, and against the pure element for any added atoms. A relaxation has settled once its forces are under 0.12 eV/Å and the next step promises under 0.03 eV, or once they are under 0.35 eV/Å and two steps have gained under 0.03 eV.", "check_against_measurements": {"summary": "This method failed its comparison with measurements on such contacts. Against published barriers of 12 compound contacts on Si and Ge, half of them sputtered nitrides and most with one reading, it was 0.30 eV off (root mean square). The difference between two contacts was 0.36 eV off, which is worse than the 0.26 eV of predicting none, and had the right sign in only 7 of 18 pairs that differ by 0.2 eV or more. Three of the nitrides, including the worst miss, had an amorphous layer at the interface, which the calculation lacks, but it fails without them too. SiGe and interface energies are unchecked. So these values are this method's, and aren't known to be a real contact's.", "properties": {}}, "known_limit": "In the comparison with measurements, six of the seven contacts on Ge whose electron barriers were calculated under 0.35 eV measure 0.49 to 0.60 eV. So a low calculated electron barrier on Ge, or a high one for holes, is probably not a real contact's.", "notes": ["every interface is clean and at 0 K; the search lets the outer 3 to 4 Å of each crystal mix, which for a reactive metal can take up most or all of the contact, as that may be only 11 Å thick", "the search is short and can miss the lowest arrangement, and the barriers have no image lowering or band bending", "the k-mesh is shifted to leave out the zone's centre, so states at a band's very edge aren't sampled; a negative barrier means that the Fermi level lies in the band, and its size is rough", "VASP supplied the band edges' small steps from the k-mesh to the true extrema, and the spin–orbit shift"], "caution": "Some of these results are doubtful; see the notes after them.", "electron_barrier_eV": 0.66, "hole_barrier_eV": -0.0, "hse06_band_gap_eV": 0.65, "interface_energy_J_per_m2": -0.09, "values_are": "means over the cells", "cells_without_a_result": 0, "barrier_standard_error_eV": 0.07, "barrier_standard_error_is": "from the 0.14 eV by which such a contact's cells usually scatter", "chemical_potentials_against_the_elements_eV": {"Ge": 0.0, "La": -2.51, "Pt": -0.5}, "cells": [{"contact_face": "(10-11)", "contact_strains_percent": [3.6, -3.6], "area_angstrom2": 69.7, "formula": "Ge78La9Pt39", "electron_barrier_eV": 0.59, "hole_barrier_eV": 0.07, "interface_energy_J_per_m2": -0.21, "depth_of_the_deepest_atom_whose_bonding_differs_from_the_bulks_angstrom": 4.1, "k_mesh": [4, 4, 1], "largest_force_eV_per_angstrom": 0.11, "relaxation_settled": true, "thickest_mixed_layer_angstrom": 4.0, "contact_atoms": 48, "contact_atoms_over_3.6_angstrom_from_the_semiconductors": 14, "structure_from_the_learned_potential": {"lattice_angstrom": [[0.0, 6.951, 0.0], [-10.033, -3.476, 0.0], [-2.703, -2.336, 37.772]], "species": ["Pt", "Pt", "Pt", "Pt", "Pt", "Pt", "Ge", "La", "Ge", "La", "Pt", "Pt", "Ge", "Ge", "Ge", "Pt", "Ge", "Pt", "Pt", "Pt", "Ge", "Ge", "Ge", "La", "Ge", "Ge", "Ge", "Ge", "Ge", "Ge", "Ge", "Ge", "Ge", "Ge", "Ge", "Ge", "Ge", "Ge", "Ge", "Ge", "Ge", "Ge", "Ge", "Ge", "Ge", "Ge", "Ge", "Ge", "Ge", "Ge", "Ge", "Ge", "Ge", "Ge", "Ge", "Ge", "Ge", "Ge", "Ge", "Ge", "Ge", "Ge", "Ge", "Ge", "Ge", "Ge", "Ge", "Ge", "Ge", "Ge", "Ge", "Ge", "Ge", "Ge", "Ge", "Ge", "Ge", "Ge", "Ge", "Ge", "Ge", "Ge", "Ge", "Ge", "Pt", "Ge", "Ge", "Ge", "Pt", "Pt", "Ge", "Pt", "Pt", "Ge", "Ge", "Ge", "Pt", "Pt", "Ge", "La", "La", "Ge", "Pt", "Pt", "Pt", "Pt", "Pt", "Pt", "La", "La", "Pt", "Pt", "Pt", "Pt", "Pt", "Pt", "Pt", "Pt", "Pt", "Pt", "La", "La", "Pt", "Pt", "Pt", "Pt"], "cartesian_positions_angstrom": [[-8.326, 1.573, -16.222], [-3.306, 3.395, -16.147], [-9.474, -2.884, -15.728], [-4.454, -1.093, -15.493], [-5.467, 1.349, -15.114], [-0.233, 3.095, -15.099], [-5.14, 3.723, -14.502], [-2.446, 1.147, -14.35], [-9.882, 2.181, -14.306], [-7.482, -0.839, -14.261], [-7.513, 2.965, -13.969], [-1.986, 4.717, -13.748], [-4.068, -1.211, -12.994], [-0.454, 2.994, -12.65], [-5.76, 1.623, -12.619], [-4.049, 3.388, -12.253], [-8.518, 2.1, -11.813], [-6.694, 3.725, -11.286], [-4.076, 0.477, -11.122], [-8.622, -0.227, -11.111], [-2.239, 2.168, -11.046], [-6.225, -0.825, -11.029], [-9.37, -2.659, -10.87], [-1.608, 5.549, -10.808], [-6.092, 3.47, -8.877], [-4.018, 0.01, -8.685], [-7.972, -0.048, -8.684], [-2.005, 3.343, -8.66], [-9.937, 3.513, -8.495], [-4.058, 4.581, -7.882], [-9.981, 1.1, -7.814], [-6.012, 1.195, -7.825], [-1.993, 1.084, -7.732], [-7.924, -2.311, -7.719], [-8.027, -2.317, -5.325], [-4.013, 4.634, -5.325], [-6.02, 1.158, -5.325], [0.0, 4.634, -5.325], [-2.007, 1.158, -5.325], [-6.02, -1.158, -4.506], [-2.007, 5.793, -4.506], [-4.013, 2.317, -4.506], [-8.027, 2.317, -4.506], [0.0, 2.317, -4.506], [-6.02, -1.158, -2.048], [-2.007, 5.793, -2.048], [-4.013, 2.317, -2.048], [-8.027, 2.317, -2.048], [0.0, 2.317, -2.048], [-4.013, 0.0, -1.229], [0.0, 6.951, -1.229], [-2.007, 3.476, -1.229], [-6.02, 3.476, -1.229], [-8.027, 0.0, -1.229], [-4.013, 0.0, 1.229], [0.0, 6.951, 1.229], [-2.007, 3.476, 1.229], [-6.02, 3.476, 1.229], [-8.027, 0.0, 1.229], [-2.007, 1.158, 2.048], [-8.027, -2.317, 2.048], [0.0, 4.634, 2.048], [-4.013, 4.634, 2.048], [-6.02, 1.158, 2.048], [-2.007, 1.158, 4.506], [-8.027, -2.317, 4.506], [0.0, 4.634, 4.506], [-4.013, 4.634, 4.506], [-6.02, 1.158, 4.506], [0.0, 2.317, 5.325], [-6.02, -1.158, 5.325], [-8.027, 2.317, 5.325], [-2.007, 5.793, 5.325], [-4.013, 2.317, 5.325], [-4.064, 2.357, 7.746], [-2.076, 5.864, 7.8], [-0.068, 2.402, 7.819], [-6.012, -1.191, 7.774], [-7.96, 2.332, 7.849], [0.018, 0.011, 8.571], [-2.117, 3.555, 8.612], [-7.98, -0.022, 8.638], [-5.95, 3.492, 8.8], [-4.107, 0.085, 8.664], [-9.093, -1.47, 10.287], [-5.178, 0.608, 10.91], [-2.74, 3.945, 11.024], [-0.498, -0.099, 11.01], [-5.314, 3.215, 11.238], [-2.78, -0.537, 11.91], [-7.742, 3.75, 11.511], [-6.847, -0.865, 11.935], [-1.342, 2.077, 12.081], [-9.309, 0.012, 12.265], [-3.733, 1.795, 12.69], [-4.682, -1.838, 12.831], [-9.281, 2.342, 12.829], [-8.782, -2.04, 13.796], [-1.605, 0.782, 14.279], [-1.789, 4.394, 14.314], [-6.582, 2.506, 14.311], [-6.706, -0.879, 14.392], [-8.799, 0.493, 14.948], [-3.667, 2.105, 15.092], [-4.778, 4.72, 15.363], [0.248, 6.474, 15.498], [-5.682, 0.271, 16.198], [-0.591, 2.07, 16.109], [-7.825, -1.619, 17.406], [-2.814, 0.171, 17.401], [-5.336, 2.72, 17.238], [-0.346, 4.486, 17.192], [-7.848, 1.832, 17.225], [-2.839, 3.572, 17.204], [-4.883, -1.793, 18.21], [0.134, -0.05, 18.21], [-5.915, 0.663, 18.885], [-0.885, 2.413, 18.826], [-6.923, 3.112, 19.481], [-1.943, 4.885, 19.361], [-9.036, 1.153, 20.234], [-3.983, 2.934, 20.33], [-6.465, -1.416, 20.511], [-1.45, 0.327, 20.433], [-8.984, -2.301, 20.44], [-3.984, -0.486, 20.45]]}, "structure_relaxed_in_r2scan": {"lattice_angstrom": [[0.0, 6.951, 0.0], [-10.033, -3.476, 0.0], [-2.692, -2.317, 37.756]], "species": ["Pt", "Pt", "Pt", "Pt", "Pt", "Pt", "Ge", "La", "Ge", "La", "Pt", "Pt", "Ge", "Ge", "Ge", "Pt", "Ge", "Pt", "Pt", "Pt", "Ge", "Ge", "Ge", "La", "Ge", "Ge", "Ge", "Ge", "Ge", "Ge", "Ge", "Ge", "Ge", "Ge", "Ge", "Ge", "Ge", "Ge", "Ge", "Ge", "Ge", "Ge", "Ge", "Ge", "Ge", "Ge", "Ge", "Ge", "Ge", "Ge", "Ge", "Ge", "Ge", "Ge", "Ge", "Ge", "Ge", "Ge", "Ge", "Ge", "Ge", "Ge", "Ge", "Ge", "Ge", "Ge", "Ge", "Ge", "Ge", "Ge", "Ge", "Ge", "Ge", "Ge", "Ge", "Ge", "Ge", "Ge", "Ge", "Ge", "Ge", "Ge", "Ge", "Ge", "Pt", "Ge", "Ge", "Ge", "Pt", "Pt", "Ge", "Pt", "Pt", "Ge", "Ge", "Ge", "Pt", "Pt", "Ge", "La", "La", "Ge", "Pt", "Pt", "Pt", "Pt", "Pt", "Pt", "La", "La", "Pt", "Pt", "Pt", "Pt", "Pt", "Pt", "Pt", "Pt", "Pt", "Pt", "La", "La", "Pt", "Pt", "Pt", "Pt"], "cartesian_positions_angstrom": [[-8.384, 1.575, -16.227], [-3.335, 3.385, -16.176], [-9.506, -2.871, -15.74], [-4.441, -1.114, -15.552], [-5.418, 1.328, -15.07], [-0.246, 3.08, -15.08], [-5.112, 3.719, -14.483], [-2.46, 1.166, -14.344], [-9.881, 2.207, -14.282], [-7.464, -0.823, -14.304], [-7.468, 3.004, -14.02], [-1.986, 4.741, -13.72], [-4.093, -1.206, -12.986], [-0.452, 3.001, -12.637], [-5.806, 1.621, -12.554], [-4.035, 3.369, -12.251], [-8.533, 2.097, -11.884], [-6.702, 3.718, -11.261], [-4.002, 0.517, -11.074], [-8.629, -0.237, -11.098], [-2.183, 2.17, -11.04], [-6.179, -0.776, -11.129], [-9.24, -2.663, -10.792], [-1.624, 5.588, -10.812], [-6.074, 3.466, -8.871], [-4.026, 0.014, -8.667], [-7.988, -0.043, -8.685], [-1.999, 3.338, -8.652], [-9.933, 3.501, -8.469], [-4.058, 4.583, -7.886], [-9.979, 1.088, -7.815], [-6.022, 1.189, -7.823], [-1.992, 1.079, -7.733], [-7.905, -2.312, -7.721], [-8.027, -2.317, -5.325], [-4.013, 4.634, -5.325], [-6.02, 1.158, -5.325], [0.0, 4.634, -5.325], [-2.007, 1.158, -5.325], [-6.02, -1.158, -4.506], [-2.007, 5.793, -4.506], [-4.013, 2.317, -4.506], [-8.027, 2.317, -4.506], [0.0, 2.317, -4.506], [-6.02, -1.158, -2.048], [-2.007, 5.793, -2.048], [-4.013, 2.317, -2.048], [-8.027, 2.317, -2.048], [0.0, 2.317, -2.048], [-4.013, 0.0, -1.229], [0.0, 6.951, -1.229], [-2.007, 3.476, -1.229], [-6.02, 3.476, -1.229], [-8.027, 0.0, -1.229], [-4.013, 0.0, 1.229], [0.0, 6.951, 1.229], [-2.007, 3.476, 1.229], [-6.02, 3.476, 1.229], [-8.027, 0.0, 1.229], [-2.007, 1.158, 2.048], [-8.027, -2.317, 2.048], [0.0, 4.634, 2.048], [-4.013, 4.634, 2.048], [-6.02, 1.158, 2.048], [-2.007, 1.158, 4.506], [-8.027, -2.317, 4.506], [0.0, 4.634, 4.506], [-4.013, 4.634, 4.506], [-6.02, 1.158, 4.506], [0.0, 2.317, 5.325], [-6.02, -1.158, 5.325], [-8.027, 2.317, 5.325], [-2.007, 5.793, 5.325], [-4.013, 2.317, 5.325], [-4.065, 2.331, 7.746], [-2.046, 5.844, 7.796], [-0.072, 2.376, 7.826], [-5.98, -1.24, 7.772], [-7.933, 2.306, 7.863], [0.048, -0.01, 8.58], [-2.114, 3.526, 8.588], [-7.952, -0.083, 8.593], [-5.94, 3.462, 8.805], [-4.075, 0.039, 8.646], [-9.093, -1.44, 10.308], [-5.192, 0.575, 10.861], [-2.754, 3.887, 10.979], [-0.571, -0.1, 11.021], [-5.282, 3.134, 11.247], [-2.868, -0.606, 11.771], [-7.699, 3.765, 11.481], [-6.896, -0.805, 11.903], [-1.331, 2.08, 12.067], [-9.356, 0.066, 12.257], [-3.708, 1.715, 12.678], [-4.747, -1.852, 12.774], [-9.294, 2.384, 12.827], [-8.842, -1.973, 13.776], [-1.551, 0.78, 14.289], [-1.795, 4.415, 14.297], [-6.585, 2.541, 14.325], [-6.724, -0.885, 14.358], [-8.808, 0.536, 14.929], [-3.628, 2.145, 15.064], [-4.769, 4.744, 15.372], [0.31, 6.515, 15.544], [-5.718, 0.285, 16.17], [-0.582, 2.081, 16.135], [-7.811, -1.625, 17.406], [-2.804, 0.178, 17.384], [-5.338, 2.734, 17.215], [-0.362, 4.517, 17.14], [-7.84, 1.799, 17.263], [-2.832, 3.568, 17.206], [-4.875, -1.784, 18.189], [0.142, -0.053, 18.243], [-5.876, 0.684, 18.865], [-0.835, 2.457, 18.825], [-6.904, 3.137, 19.468], [-1.92, 4.928, 19.336], [-9.042, 1.194, 20.25], [-3.974, 2.966, 20.326], [-6.434, -1.397, 20.503], [-1.447, 0.362, 20.42], [-8.969, -2.227, 20.435], [-3.971, -0.462, 20.428]]}}, {"contact_face": "(10-11)", "contact_strains_percent": [3.6, -3.6], "area_angstrom2": 69.7, "formula": "Ge77La11Pt48", "electron_barrier_eV": 0.67, "hole_barrier_eV": -0.02, "interface_energy_J_per_m2": -0.14, "rough_electron_barriers_at_the_semiconductors_upper_and_lower_faces_from_the_field_in_its_middle_eV": [0.55, 0.8], "k_mesh": [4, 4, 1], "largest_force_eV_per_angstrom": 0.106, "relaxation_settled": true, "thickest_mixed_layer_angstrom": 3.6, "contact_atoms": 59, "contact_atoms_over_3.6_angstrom_from_the_semiconductors": 29, "structure_from_the_learned_potential": {"lattice_angstrom": [[0.0, 6.951, 0.0], [-10.033, -3.476, 0.0], [3.848, -1.045, 40.736]], "species": ["La", "La", "Pt", "Pt", "Pt", "Pt", "Pt", "Pt", "Pt", "Pt", "Pt", "Pt", "La", "La", "Ge", "Ge", "Pt", "Pt", "Pt", "Ge", "Ge", "Pt", "Pt", "Pt", "Ge", "Ge", "Ge", "Ge", "Ge", "Ge", "Ge", "Ge", "Ge", "Ge", "Ge", "Ge", "Ge", "Ge", "Ge", "Ge", "Ge", "Ge", "Ge", "Ge", "Ge", "Ge", "Ge", "Ge", "Ge", "Ge", "Ge", "Ge", "Ge", "Ge", "Ge", "Ge", "Ge", "Ge", "Ge", "Ge", "Ge", "Ge", "Ge", "Ge", "Ge", "Ge", "Ge", "Ge", "Ge", "Ge", "Ge", "Ge", "Ge", "Ge", "Ge", "Ge", "Ge", "Ge", "Ge", "Ge", "Ge", "Ge", "Ge", "Ge", "Ge", "Ge", "Ge", "Ge", "Pt", "Ge", "Ge", "Pt", "Ge", "La", "Ge", "Ge", "Ge", "Pt", "Pt", "Ge", "Pt", "Pt", "La", "Ge", "Ge", "La", "Pt", "Pt", "Pt", "Pt", "Pt", "Pt", "La", "La", "Pt", "Pt", "Pt", "Pt", "Pt", "Pt", "Pt", "Pt", "Pt", "Pt", "La", "La", "Pt", "Pt", "Pt", "Pt", "Pt", "Pt", "Pt", "Pt", "Pt", "Pt"], "cartesian_positions_angstrom": [[-3.64, -1.266, -17.003], [-8.596, -3.035, -16.986], [-8.63, 0.359, -16.865], [-3.612, 2.034, -16.822], [-1.092, 2.974, -16.876], [-6.11, 1.203, -16.736], [-1.412, 0.566, -15.79], [-6.465, -1.235, -15.655], [-5.556, 3.181, -14.957], [-0.654, 5.012, -15.158], [-9.507, -0.878, -14.6], [-4.408, 0.609, -14.57], [-2.492, 2.879, -14.051], [-7.722, 1.254, -13.977], [-2.383, -0.545, -13.781], [-7.272, -2.352, -13.689], [-9.587, -3.356, -13.673], [-5.633, -0.144, -12.211], [-1.016, 5.156, -12.053], [-9.82, -0.517, -12.154], [-5.268, 2.36, -12.464], [-1.413, 1.03, -11.648], [-3.991, 4.441, -11.884], [-6.794, 4.026, -11.302], [-3.489, -0.174, -10.999], [-9.197, 3.235, -11.173], [-2.17, 3.248, -10.85], [-7.646, -0.574, -10.921], [-6.108, 3.527, -8.895], [-9.979, -3.446, -8.728], [-3.984, -0.003, -8.574], [-7.998, -0.026, -8.551], [-2.036, 3.467, -8.454], [-6.006, 1.236, -7.847], [-4.111, 4.612, -7.802], [-10.019, 1.194, -7.817], [-1.97, 1.121, -7.763], [-8.001, -2.341, -7.746], [-8.027, -2.317, -5.325], [-4.013, 4.634, -5.325], [-6.02, 1.158, -5.325], [0.0, 4.634, -5.325], [-2.007, 1.158, -5.325], [-6.02, -1.158, -4.506], [-2.007, 5.793, -4.506], [-4.013, 2.317, -4.506], [-8.027, 2.317, -4.506], [0.0, 2.317, -4.506], [-6.02, -1.158, -2.048], [-2.007, 5.793, -2.048], [-4.013, 2.317, -2.048], [-8.027, 2.317, -2.048], [0.0, 2.317, -2.048], [-4.013, 0.0, -1.229], [0.0, 6.951, -1.229], [-2.007, 3.476, -1.229], [-6.02, 3.476, -1.229], [-8.027, 0.0, -1.229], [-4.013, 0.0, 1.229], [0.0, 6.951, 1.229], [-2.007, 3.476, 1.229], [-6.02, 3.476, 1.229], [-8.027, 0.0, 1.229], [-2.007, 1.158, 2.048], [-8.027, -2.317, 2.048], [0.0, 4.634, 2.048], [-4.013, 4.634, 2.048], [-6.02, 1.158, 2.048], [-2.007, 1.158, 4.506], [-8.027, -2.317, 4.506], [0.0, 4.634, 4.506], [-4.013, 4.634, 4.506], [-6.02, 1.158, 4.506], [0.0, 2.317, 5.325], [-6.02, -1.158, 5.325], [-8.027, 2.317, 5.325], [-2.007, 5.793, 5.325], [-4.013, 2.317, 5.325], [-5.989, -1.176, 7.699], [-2.002, 5.827, 7.75], [-8.052, 2.344, 7.843], [-0.003, 2.328, 7.835], [-4.037, 2.336, 7.848], [-7.95, -0.025, 8.575], [-4.033, -0.065, 8.652], [-1.99, 3.568, 8.711], [-10.08, 3.491, 8.736], [-6.069, 3.534, 8.694], [-1.84, 4.494, 11.004], [-7.63, -0.88, 10.898], [-4.073, -1.33, 10.909], [-6.114, 4.02, 11.097], [-0.68, 6.715, 11.195], [-3.788, 2.134, 11.205], [0.049, 3.026, 11.469], [-7.412, 2.054, 11.94], [-5.789, -0.081, 12.524], [-1.251, 1.476, 12.745], [0.298, 5.089, 12.837], [-5.308, 3.996, 13.458], [-5.976, 1.771, 14.253], [-3.265, 2.768, 14.197], [-2.987, -0.882, 14.31], [-0.941, 3.514, 14.448], [-8.2, 0.97, 14.657], [-8.44, -2.644, 14.344], [-6.032, -0.936, 14.842], [-1.227, 1.202, 15.438], [-0.246, 5.561, 15.763], [-5.156, 3.706, 15.99], [-4.104, 1.235, 16.316], [-9.163, -0.427, 16.357], [-6.948, 1.393, 17.618], [-2.178, 3.261, 17.662], [0.476, 0.603, 17.446], [-4.58, -1.091, 17.433], [-7.086, -1.903, 17.355], [-2.068, -0.237, 17.527], [0.015, 5.14, 18.477], [-5.087, 3.537, 18.654], [-9.008, -0.809, 19.069], [-4.015, 0.99, 19.064], [-7.916, 3.671, 19.554], [-3.031, 5.461, 19.691], [-5.985, -1.254, 20.724], [-0.873, 0.403, 20.638], [-8.421, 1.272, 20.658], [-3.404, 3.028, 20.74], [-5.906, 2.118, 20.733], [-0.912, 3.903, 20.69], [-8.948, -1.116, 21.767], [-3.782, 0.595, 21.743], [-7.861, 3.365, 22.242], [-2.785, 5.077, 22.358], [-6.841, 0.898, 22.893], [-1.774, 2.578, 22.942]]}, "structure_relaxed_in_r2scan": {"lattice_angstrom": [[0.0, 6.951, 0.0], [-10.033, -3.476, 0.0], [3.814, -1.05, 40.725]], "species": ["La", "La", "Pt", "Pt", "Pt", "Pt", "Pt", "Pt", "Pt", "Pt", "Pt", "Pt", "La", "La", "Ge", "Ge", "Pt", "Pt", "Pt", "Ge", "Ge", "Pt", "Pt", "Pt", "Ge", "Ge", "Ge", "Ge", "Ge", "Ge", "Ge", "Ge", "Ge", "Ge", "Ge", "Ge", "Ge", "Ge", "Ge", "Ge", "Ge", "Ge", "Ge", "Ge", "Ge", "Ge", "Ge", "Ge", "Ge", "Ge", "Ge", "Ge", "Ge", "Ge", "Ge", "Ge", "Ge", "Ge", "Ge", "Ge", "Ge", "Ge", "Ge", "Ge", "Ge", "Ge", "Ge", "Ge", "Ge", "Ge", "Ge", "Ge", "Ge", "Ge", "Ge", "Ge", "Ge", "Ge", "Ge", "Ge", "Ge", "Ge", "Ge", "Ge", "Ge", "Ge", "Ge", "Ge", "Pt", "Ge", "Ge", "Pt", "Ge", "La", "Ge", "Ge", "Ge", "Pt", "Pt", "Ge", "Pt", "Pt", "La", "Ge", "Ge", "La", "Pt", "Pt", "Pt", "Pt", "Pt", "Pt", "La", "La", "Pt", "Pt", "Pt", "Pt", "Pt", "Pt", "Pt", "Pt", "Pt", "Pt", "La", "La", "Pt", "Pt", "Pt", "Pt", "Pt", "Pt", "Pt", "Pt", "Pt", "Pt"], "cartesian_positions_angstrom": [[-3.628, -1.256, -17.002], [-8.596, -3.009, -16.975], [-8.631, 0.376, -16.859], [-3.616, 2.035, -16.829], [-1.109, 3.004, -16.844], [-6.114, 1.232, -16.711], [-1.454, 0.585, -15.794], [-6.475, -1.18, -15.654], [-5.57, 3.244, -14.998], [-0.616, 5.071, -15.16], [-9.545, -0.828, -14.596], [-4.416, 0.672, -14.502], [-2.477, 2.917, -14.053], [-7.749, 1.288, -13.948], [-2.327, -0.475, -13.728], [-7.218, -2.336, -13.68], [-9.589, -3.281, -13.648], [-5.67, -0.233, -12.205], [-0.979, 5.13, -12.064], [-9.812, -0.575, -12.123], [-5.227, 2.285, -12.475], [-1.438, 0.992, -11.618], [-4.009, 4.409, -11.843], [-6.754, 3.964, -11.269], [-3.517, -0.202, -10.983], [-9.163, 3.193, -11.155], [-2.145, 3.251, -10.84], [-7.658, -0.644, -10.894], [-6.119, 3.53, -8.858], [-10.009, -3.424, -8.714], [-3.987, 0.002, -8.549], [-8.005, -0.011, -8.542], [-2.039, 3.482, -8.438], [-6.006, 1.235, -7.842], [-4.117, 4.612, -7.804], [-10.021, 1.204, -7.819], [-1.976, 1.135, -7.761], [-8.021, -2.334, -7.749], [-8.027, -2.317, -5.325], [-4.013, 4.634, -5.325], [-6.02, 1.158, -5.325], [0.0, 4.634, -5.325], [-2.007, 1.158, -5.325], [-6.02, -1.158, -4.506], [-2.007, 5.793, -4.506], [-4.013, 2.317, -4.506], [-8.027, 2.317, -4.506], [0.0, 2.317, -4.506], [-6.02, -1.158, -2.048], [-2.007, 5.793, -2.048], [-4.013, 2.317, -2.048], [-8.027, 2.317, -2.048], [0.0, 2.317, -2.048], [-4.013, 0.0, -1.229], [0.0, 6.951, -1.229], [-2.007, 3.476, -1.229], [-6.02, 3.476, -1.229], [-8.027, 0.0, -1.229], [-4.013, 0.0, 1.229], [0.0, 6.951, 1.229], [-2.007, 3.476, 1.229], [-6.02, 3.476, 1.229], [-8.027, 0.0, 1.229], [-2.007, 1.158, 2.048], [-8.027, -2.317, 2.048], [0.0, 4.634, 2.048], [-4.013, 4.634, 2.048], [-6.02, 1.158, 2.048], [-2.007, 1.158, 4.506], [-8.027, -2.317, 4.506], [0.0, 4.634, 4.506], [-4.013, 4.634, 4.506], [-6.02, 1.158, 4.506], [0.0, 2.317, 5.325], [-6.02, -1.158, 5.325], [-8.027, 2.317, 5.325], [-2.007, 5.793, 5.325], [-4.013, 2.317, 5.325], [-5.98, -1.177, 7.692], [-1.994, 5.814, 7.757], [-8.048, 2.345, 7.849], [-0.009, 2.302, 7.833], [-4.013, 2.336, 7.856], [-7.952, -0.032, 8.515], [-4.024, -0.097, 8.646], [-1.963, 3.554, 8.718], [-10.075, 3.472, 8.78], [-6.05, 3.53, 8.675], [-1.823, 4.44, 11.031], [-7.596, -0.866, 10.83], [-4.067, -1.367, 10.905], [-6.122, 4.032, 11.084], [-0.718, 6.684, 11.276], [-3.878, 2.1, 11.162], [0.096, 2.975, 11.408], [-7.409, 2.058, 11.88], [-5.793, -0.099, 12.531], [-1.335, 1.565, 12.681], [0.366, 5.001, 12.79], [-5.263, 3.987, 13.473], [-5.946, 1.756, 14.182], [-3.261, 2.745, 14.216], [-2.954, -0.812, 14.293], [-0.938, 3.536, 14.417], [-8.188, 0.989, 14.666], [-8.461, -2.648, 14.33], [-6.062, -0.961, 14.842], [-1.167, 1.22, 15.408], [-0.236, 5.546, 15.789], [-5.199, 3.688, 15.989], [-4.151, 1.23, 16.331], [-9.151, -0.433, 16.366], [-6.96, 1.42, 17.622], [-2.192, 3.289, 17.615], [0.51, 0.583, 17.415], [-4.563, -1.114, 17.415], [-7.074, -1.876, 17.393], [-2.075, -0.204, 17.472], [-0.023, 5.175, 18.514], [-5.082, 3.528, 18.639], [-9.047, -0.807, 19.058], [-4.012, 0.989, 19.062], [-7.95, 3.666, 19.552], [-3.008, 5.48, 19.666], [-5.991, -1.245, 20.715], [-0.884, 0.42, 20.628], [-8.448, 1.288, 20.66], [-3.424, 3.046, 20.736], [-5.916, 2.098, 20.721], [-0.926, 3.889, 20.692], [-8.967, -1.1, 21.776], [-3.795, 0.615, 21.761], [-7.82, 3.395, 22.238], [-2.774, 5.097, 22.354], [-6.881, 0.898, 22.877], [-1.81, 2.57, 22.916]]}}, {"contact_face": "(0001)", "contact_strains_percent": [-2.2, -2.2], "area_angstrom2": 97.6, "formula": "Ge98La13Pt66", "electron_barrier_eV": 0.63, "hole_barrier_eV": 0.02, "interface_energy_J_per_m2": 0.06, "rough_electron_barriers_at_the_semiconductors_upper_and_lower_faces_from_the_field_in_its_middle_eV": [0.49, 0.78], "depth_of_the_deepest_atom_whose_bonding_differs_from_the_bulks_angstrom": 4.1, "k_mesh": [4, 4, 1], "largest_force_eV_per_angstrom": 0.047, "relaxation_settled": true, "thickest_mixed_layer_angstrom": 2.1, "contact_atoms": 79, "contact_atoms_over_3.6_angstrom_from_the_semiconductors": 37, "structure_from_the_learned_potential": {"lattice_angstrom": [[-2.007, 10.427, 0.0], [-8.027, -6.951, 0.0], [-4.875, 1.302, 36.848]], "species": ["La", "La", "La", "La", "Pt", "Pt", "Pt", "Pt", "Pt", "Pt", "Pt", "Pt", "Ge", "Ge", "Ge", "Ge", "Ge", "Ge", "Ge", "Pt", "Pt", "Pt", "Pt", "Pt", "Pt", "Pt", "Pt", "Ge", "Ge", "Ge", "Ge", "Ge", "Ge", "Ge", "Ge", "Ge", "Ge", "Ge", "Ge", "Ge", "Ge", "Ge", "Ge", "Ge", "Ge", "Ge", "Ge", "Ge", "Ge", "Ge", "Ge", "Ge", "Ge", "Ge", "Ge", "Ge", "Ge", "Ge", "Ge", "Ge", "Ge", "Ge", "Ge", "Ge", "Ge", "Ge", "Ge", "Ge", "Ge", "Ge", "Ge", "Ge", "Ge", "Ge", "Ge", "Ge", "Ge", "Ge", "Ge", "Ge", "Ge", "Ge", "Ge", "Ge", "Ge", "Ge", "Ge", "Ge", "Ge", "Ge", "Ge", "Ge", "Ge", "Ge", "Ge", "Ge", "Ge", "Ge", "Ge", "Ge", "Ge", "Ge", "Ge", "Ge", "Ge", "Ge", "Ge", "Ge", "Ge", "Ge", "Ge", "Pt", "Pt", "Pt", "Ge", "La", "Pt", "Pt", "Pt", "Pt", "Ge", "Ge", "Pt", "Ge", "Ge", "Pt", "Ge", "Ge", "Pt", "Pt", "Pt", "Pt", "Pt", "Pt", "Pt", "Pt", "Pt", "La", "La", "La", "La", "Pt", "Pt", "Pt", "Pt", "Pt", "Pt", "Pt", "Pt", "Pt", "Pt", "Pt", "Pt", "La", "La", "La", "La", "Pt", "Pt", "Pt", "Pt", "Pt", "Pt", "Pt", "Pt", "Pt", "Pt", "Pt", "Pt", "Pt", "Pt", "Pt", "Pt", "Pt", "Pt", "Pt", "Pt"], "cartesian_positions_angstrom": [[-1.1, -0.394, -14.188], [-2.3, 4.716, -14.089], [-6.234, 1.27, -14.001], [-5.225, -3.798, -13.963], [-4.146, -0.979, -13.554], [-8.086, 3.691, -13.537], [-3.135, 1.804, -13.537], [-5.198, 4.215, -13.556], [-4.174, 7.2, -13.531], [-9.269, 0.668, -13.483], [-7.441, -1.654, -13.378], [-8.209, -4.619, -13.289], [-8.7, 2.207, -11.609], [-5.626, -0.935, -11.586], [-2.011, -1.747, -11.522], [-5.07, 5.707, -11.578], [-4.276, 2.567, -11.514], [-6.61, -5.428, -11.425], [-0.992, 4.874, -11.298], [-2.807, 6.524, -11.121], [-6.464, 3.601, -11.14], [-3.543, 0.25, -11.055], [-1.909, 2.709, -11.052], [-7.845, 0.018, -11.042], [-0.578, 0.215, -10.977], [-6.772, -3.068, -10.987], [-4.021, -2.7, -10.535], [-3.872, 6.842, -8.782], [-6.104, 3.474, -8.718], [-2.019, 3.397, -8.665], [-3.953, 0.068, -8.636], [-6.055, -3.448, -8.624], [-0.03, 0.002, -8.599], [-7.96, 0.041, -8.613], [-3.944, -2.303, -7.864], [-4.05, 4.565, -7.831], [-1.967, 8.109, -7.793], [-8.073, -2.285, -7.784], [-8.043, 4.647, -7.786], [-5.982, 1.192, -7.783], [-1.982, 1.157, -7.726], [-8.027, -2.317, -5.325], [-2.007, 8.11, -5.325], [-6.02, 1.158, -5.325], [-8.027, 4.634, -5.325], [-2.007, 1.158, -5.325], [-4.013, 4.634, -5.325], [-4.013, -2.317, -5.325], [-6.02, -1.158, -4.506], [-8.027, 2.317, -4.506], [-4.013, 2.317, -4.506], [-6.02, 5.793, -4.506], [-8.027, -4.634, -4.506], [-2.007, 5.793, -4.506], [-2.007, -1.158, -4.506], [-6.02, -1.158, -2.048], [-8.027, 2.317, -2.048], [-4.013, 2.317, -2.048], [-6.02, 5.793, -2.048], [-8.027, -4.634, -2.048], [-2.007, 5.793, -2.048], [-2.007, -1.158, -2.048], [-4.013, 0.0, -1.229], [-6.02, 3.476, -1.229], [-2.007, 3.476, -1.229], [-4.013, 6.951, -1.229], [-6.02, -3.476, -1.229], [-8.027, 0.0, -1.229], [-2.007, 10.427, -1.229], [-4.013, 0.0, 1.229], [-6.02, 3.476, 1.229], [-2.007, 3.476, 1.229], [-4.013, 6.951, 1.229], [-6.02, -3.476, 1.229], [-8.027, 0.0, 1.229], [0.0, 0.0, 1.229], [-2.007, 1.158, 2.048], [-4.013, 4.634, 2.048], [-8.027, -2.317, 2.048], [-2.007, 8.11, 2.048], [-4.013, -2.317, 2.048], [-6.02, 1.158, 2.048], [-8.027, 4.634, 2.048], [-2.007, 1.158, 4.506], [-4.013, 4.634, 4.506], [-8.027, -2.317, 4.506], [-2.007, 8.11, 4.506], [-4.013, -2.317, 4.506], [-6.02, 1.158, 4.506], [-8.027, 4.634, 4.506], [-8.027, -4.634, 5.325], [-2.007, 5.793, 5.325], [-6.02, -1.158, 5.325], [-8.027, 2.317, 5.325], [-2.007, -1.158, 5.325], [-4.013, 2.317, 5.325], [-6.02, 5.793, 5.325], [-4.091, 2.354, 7.748], [-1.98, -1.125, 7.74], [-6.179, 5.713, 7.756], [-8.09, -4.59, 7.777], [-5.949, -1.24, 7.828], [-2.079, 5.774, 7.877], [-8.12, 2.334, 7.911], [-4.198, 6.954, 8.463], [-3.961, 0.052, 8.514], [-7.877, -0.056, 8.71], [-6.071, 3.444, 8.721], [-2.094, 3.396, 8.738], [-0.086, 0.137, 8.767], [-6.084, -3.546, 8.814], [-8.77, -1.847, 10.2], [-5.652, 6.705, 10.443], [-7.193, 1.517, 10.555], [-2.977, 0.578, 10.721], [-2.338, 7.958, 10.669], [-5.991, 3.913, 11.129], [-2.359, 2.953, 11.197], [-6.198, -4.534, 11.168], [-0.44, 0.677, 11.202], [-8.289, 3.366, 11.893], [-7.715, -0.392, 12.058], [-5.243, -0.031, 11.889], [-5.019, -2.446, 12.043], [-8.119, -3.402, 12.073], [-2.534, -1.347, 12.048], [-4.592, 5.527, 12.272], [-4.503, 2.313, 12.213], [-2.24, 5.63, 12.335], [-7.076, -2.082, 13.941], [-8.048, -5.011, 13.898], [-8.995, 0.351, 14.071], [-2.953, 1.617, 14.019], [-5.151, 3.799, 14.084], [-3.976, 6.834, 14.163], [-8.072, 3.085, 14.21], [-4.141, -1.644, 14.188], [-1.021, -0.807, 14.532], [-5.106, -4.449, 14.614], [-6.039, 0.846, 14.682], [-2.041, 4.298, 14.804], [-8.545, 1.696, 16.501], [-4.548, 5.209, 16.469], [-7.526, -3.515, 16.37], [-3.528, -0.016, 16.384], [-1.516, 1.698, 16.418], [-5.552, -1.761, 16.468], [-2.524, 6.945, 16.499], [-6.547, 3.467, 16.507], [-7.052, -6.116, 16.463], [-3.029, -2.623, 16.474], [-8.049, -0.906, 16.449], [-4.055, 2.584, 16.442], [-1.022, -0.881, 18.706], [-5.023, -4.346, 18.694], [-2.034, 4.32, 18.811], [-6.047, 0.853, 18.682], [-8.036, 3.179, 18.739], [-4.038, 6.638, 18.768], [-7.056, -2.071, 18.702], [-3.046, 1.426, 18.701], [-8.026, -4.915, 18.687], [-4.013, -1.429, 18.717], [-9.052, 0.238, 18.744], [-4.99, 3.763, 18.755], [-8.564, 1.728, 20.958], [-4.553, 5.198, 21.103], [-7.553, -3.479, 20.985], [-3.502, -0.015, 21.003], [-1.515, 1.732, 20.935], [-5.539, -1.739, 20.957], [-2.554, 6.944, 21.044], [-6.531, 3.466, 21.001], [-7.06, -6.104, 20.978], [-3.054, -2.632, 21.023], [-8.062, -0.887, 20.986], [-4.006, 2.615, 21.026]]}, "structure_relaxed_in_r2scan": {"lattice_angstrom": [[-2.007, 10.427, 0.0], [-8.027, -6.951, 0.0], [-4.864, 1.264, 36.806]], "species": ["La", "La", "La", "La", "Pt", "Pt", "Pt", "Pt", "Pt", "Pt", "Pt", "Pt", "Ge", "Ge", "Ge", "Ge", "Ge", "Ge", "Ge", "Pt", "Pt", "Pt", "Pt", "Pt", "Pt", "Pt", "Pt", "Ge", "Ge", "Ge", "Ge", "Ge", "Ge", "Ge", "Ge", "Ge", "Ge", "Ge", "Ge", "Ge", "Ge", "Ge", "Ge", "Ge", "Ge", "Ge", "Ge", "Ge", "Ge", "Ge", "Ge", "Ge", "Ge", "Ge", "Ge", "Ge", "Ge", "Ge", "Ge", "Ge", "Ge", "Ge", "Ge", "Ge", "Ge", "Ge", "Ge", "Ge", "Ge", "Ge", "Ge", "Ge", "Ge", "Ge", "Ge", "Ge", "Ge", "Ge", "Ge", "Ge", "Ge", "Ge", "Ge", "Ge", "Ge", "Ge", "Ge", "Ge", "Ge", "Ge", "Ge", "Ge", "Ge", "Ge", "Ge", "Ge", "Ge", "Ge", "Ge", "Ge", "Ge", "Ge", "Ge", "Ge", "Ge", "Ge", "Ge", "Ge", "Ge", "Ge", "Ge", "Pt", "Pt", "Pt", "Ge", "La", "Pt", "Pt", "Pt", "Pt", "Ge", "Ge", "Pt", "Ge", "Ge", "Pt", "Ge", "Ge", "Pt", "Pt", "Pt", "Pt", "Pt", "Pt", "Pt", "Pt", "Pt", "La", "La", "La", "La", "Pt", "Pt", "Pt", "Pt", "Pt", "Pt", "Pt", "Pt", "Pt", "Pt", "Pt", "Pt", "La", "La", "La", "La", "Pt", "Pt", "Pt", "Pt", "Pt", "Pt", "Pt", "Pt", "Pt", "Pt", "Pt", "Pt", "Pt", "Pt", "Pt", "Pt", "Pt", "Pt", "Pt", "Pt"], "cartesian_positions_angstrom": [[-1.136, -0.397, -14.142], [-2.276, 4.739, -14.067], [-6.241, 1.295, -13.944], [-5.213, -3.794, -13.905], [-4.184, -0.936, -13.564], [-8.117, 3.703, -13.51], [-3.134, 1.812, -13.521], [-5.2, 4.238, -13.541], [-4.191, 7.176, -13.504], [-9.259, 0.69, -13.465], [-7.379, -1.645, -13.389], [-8.202, -4.604, -13.261], [-8.644, 2.197, -11.552], [-5.543, -0.935, -11.529], [-2.042, -1.803, -11.475], [-5.011, 5.73, -11.537], [-4.312, 2.586, -11.498], [-6.644, -5.437, -11.359], [-0.904, 4.812, -11.272], [-2.695, 6.493, -11.212], [-6.476, 3.667, -11.149], [-3.498, 0.285, -11.098], [-1.945, 2.692, -11.068], [-7.786, -0.015, -11.059], [-0.572, 0.172, -10.936], [-6.66, -3.056, -10.983], [-3.942, -2.779, -10.269], [-3.857, 6.824, -8.865], [-6.114, 3.506, -8.723], [-2.036, 3.4, -8.68], [-3.972, 0.097, -8.673], [-6.089, -3.453, -8.591], [-0.02, -0.0, -8.565], [-7.982, 0.026, -8.632], [-4.027, -2.234, -7.79], [-4.059, 4.572, -7.842], [-1.992, 8.105, -7.805], [-8.104, -2.288, -7.778], [-8.045, 4.65, -7.769], [-6.01, 1.207, -7.796], [-1.99, 1.162, -7.729], [-8.027, -2.317, -5.325], [-2.007, 8.11, -5.325], [-6.02, 1.158, -5.325], [-8.027, 4.634, -5.325], [-2.007, 1.158, -5.325], [-4.013, 4.634, -5.325], [-4.013, -2.317, -5.325], [-6.02, -1.158, -4.506], [-8.027, 2.317, -4.506], [-4.013, 2.317, -4.506], [-6.02, 5.793, -4.506], [-8.027, -4.634, -4.506], [-2.007, 5.793, -4.506], [-2.007, -1.158, -4.506], [-6.02, -1.158, -2.048], [-8.027, 2.317, -2.048], [-4.013, 2.317, -2.048], [-6.02, 5.793, -2.048], [-8.027, -4.634, -2.048], [-2.007, 5.793, -2.048], [-2.007, -1.158, -2.048], [-4.013, 0.0, -1.229], [-6.02, 3.476, -1.229], [-2.007, 3.476, -1.229], [-4.013, 6.951, -1.229], [-6.02, -3.476, -1.229], [-8.027, 0.0, -1.229], [-2.007, 10.427, -1.229], [-4.013, 0.0, 1.229], [-6.02, 3.476, 1.229], [-2.007, 3.476, 1.229], [-4.013, 6.951, 1.229], [-6.02, -3.476, 1.229], [-8.027, 0.0, 1.229], [0.0, 0.0, 1.229], [-2.007, 1.158, 2.048], [-4.013, 4.634, 2.048], [-8.027, -2.317, 2.048], [-2.007, 8.11, 2.048], [-4.013, -2.317, 2.048], [-6.02, 1.158, 2.048], [-8.027, 4.634, 2.048], [-2.007, 1.158, 4.506], [-4.013, 4.634, 4.506], [-8.027, -2.317, 4.506], [-2.007, 8.11, 4.506], [-4.013, -2.317, 4.506], [-6.02, 1.158, 4.506], [-8.027, 4.634, 4.506], [-8.027, -4.634, 5.325], [-2.007, 5.793, 5.325], [-6.02, -1.158, 5.325], [-8.027, 2.317, 5.325], [-2.007, -1.158, 5.325], [-4.013, 2.317, 5.325], [-6.02, 5.793, 5.325], [-4.114, 2.363, 7.75], [-1.989, -1.114, 7.74], [-6.185, 5.724, 7.76], [-8.127, -4.586, 7.763], [-5.962, -1.229, 7.851], [-2.072, 5.795, 7.886], [-8.138, 2.391, 7.865], [-4.176, 6.975, 8.453], [-3.969, 0.055, 8.511], [-7.852, 0.063, 8.706], [-6.086, 3.447, 8.733], [-2.116, 3.416, 8.727], [-0.102, 0.144, 8.769], [-6.129, -3.541, 8.798], [-8.738, -1.775, 10.131], [-5.63, 6.54, 10.363], [-7.2, 1.458, 10.708], [-2.967, 0.621, 10.696], [-2.308, 7.985, 10.718], [-5.972, 3.834, 11.145], [-2.394, 3.0, 11.163], [-6.219, -4.488, 11.138], [-0.463, 0.714, 11.184], [-8.306, 3.445, 11.856], [-7.694, -0.463, 12.126], [-5.223, -0.119, 11.92], [-4.867, -2.515, 11.927], [-8.177, -3.41, 12.045], [-2.516, -1.249, 12.108], [-4.536, 5.455, 12.212], [-4.505, 2.233, 12.21], [-2.187, 5.617, 12.331], [-7.123, -2.136, 13.968], [-8.038, -5.048, 13.852], [-8.986, 0.334, 14.106], [-2.95, 1.597, 14.027], [-5.107, 3.746, 14.093], [-3.964, 6.787, 14.121], [-8.109, 3.065, 14.174], [-4.181, -1.718, 14.156], [-1.037, -0.833, 14.569], [-5.092, -4.499, 14.578], [-6.021, 0.808, 14.697], [-2.042, 4.279, 14.842], [-8.541, 1.68, 16.53], [-4.551, 5.184, 16.471], [-7.524, -3.549, 16.368], [-3.527, -0.045, 16.34], [-1.524, 1.684, 16.431], [-5.55, -1.803, 16.475], [-2.535, 6.939, 16.462], [-6.548, 3.44, 16.467], [-7.064, -6.146, 16.44], [-3.04, -2.655, 16.444], [-8.048, -0.931, 16.447], [-4.052, 2.556, 16.452], [-1.01, -0.886, 18.696], [-5.019, -4.343, 18.687], [-2.057, 4.279, 18.798], [-6.057, 0.822, 18.685], [-8.021, 3.211, 18.723], [-4.048, 6.649, 18.743], [-7.061, -2.078, 18.7], [-3.064, 1.414, 18.706], [-8.018, -4.952, 18.687], [-3.977, -1.444, 18.707], [-9.068, 0.176, 18.727], [-5.037, 3.709, 18.747], [-8.569, 1.713, 20.894], [-4.556, 5.174, 21.05], [-7.549, -3.501, 20.968], [-3.503, -0.04, 21.023], [-1.518, 1.706, 20.942], [-5.546, -1.746, 20.95], [-2.564, 6.93, 21.034], [-6.527, 3.438, 21.021], [-7.055, -6.123, 20.993], [-3.062, -2.657, 21.013], [-8.074, -0.907, 20.982], [-4.007, 2.599, 21.027]]}}, {"contact_face": "(10-10)", "contact_strains_percent": [4.7, -2.2], "area_angstrom2": 97.6, "formula": "Ge99La14Pt65", "electron_barrier_eV": 0.73, "hole_barrier_eV": -0.08, "interface_energy_J_per_m2": -0.07, "rough_electron_barriers_at_the_semiconductors_upper_and_lower_faces_from_the_field_in_its_middle_eV": [0.8, 0.66], "k_mesh": [4, 4, 1], "largest_force_eV_per_angstrom": 0.064, "relaxation_settled": true, "thickest_mixed_layer_angstrom": 2.3, "contact_atoms": 79, "contact_atoms_over_3.6_angstrom_from_the_semiconductors": 40, "structure_from_the_learned_potential": {"lattice_angstrom": [[-2.007, 10.427, 0.0], [-8.027, -6.951, 0.0], [-1.526, 2.876, 38.618]], "species": ["La", "La", "La", "La", "Pt", "Pt", "Pt", "Pt", "Pt", "Ge", "Pt", "Pt", "Ge", "Pt", "Pt", "Pt", "Ge", "Ge", "Pt", "Pt", "Ge", "Pt", "Ge", "Ge", "Ge", "Ge", "Ge", "Ge", "Ge", "Ge", "Ge", "Ge", "Ge", "Ge", "Ge", "Ge", "Ge", "Ge", "Ge", "Ge", "Ge", "Ge", "Ge", "Ge", "Ge", "Ge", "Ge", "Ge", "Ge", "Ge", "Ge", "Ge", "Ge", "Ge", "Ge", "Ge", "Ge", "Ge", "Ge", "Ge", "Ge", "Ge", "Ge", "Ge", "Ge", "Ge", "Ge", "Ge", "Ge", "Ge", "Ge", "Ge", "Ge", "Ge", "Ge", "Ge", "Ge", "Ge", "Ge", "Ge", "Ge", "Ge", "Ge", "Ge", "Ge", "Ge", "Ge", "Ge", "Ge", "Ge", "Ge", "Ge", "Ge", "Ge", "Ge", "Ge", "Ge", "Ge", "Ge", "Ge", "Ge", "Ge", "Ge", "Ge", "Ge", "Ge", "Ge", "Ge", "Ge", "Pt", "Pt", "Pt", "La", "Ge", "La", "Pt", "Ge", "Ge", "Pt", "Pt", "Ge", "Pt", "Ge", "Ge", "Ge", "Pt", "Pt", "Pt", "Pt", "Pt", "Pt", "Pt", "Pt", "Pt", "La", "La", "La", "La", "Pt", "Pt", "Pt", "Pt", "Pt", "Pt", "Pt", "Pt", "Pt", "Pt", "Pt", "Pt", "Pt", "Pt", "Pt", "Pt", "La", "La", "La", "La", "Pt", "Pt", "Pt", "Pt", "Pt", "Pt", "Pt", "Pt", "Pt", "Pt", "Pt", "Pt", "Pt", "Pt", "Pt", "Pt", "Pt", "Pt", "Pt", "Pt"], "cartesian_positions_angstrom": [[-1.456, 2.911, -14.315], [-4.892, -3.014, -14.309], [-5.684, 2.246, -14.271], [-2.342, 8.318, -14.189], [-4.197, 5.326, -14.156], [-8.627, 4.301, -14.123], [-7.547, -0.693, -14.064], [-3.101, -0.088, -14.021], [-1.911, 5.611, -12.606], [-7.714, -2.207, -12.181], [-6.735, 5.012, -12.107], [-3.68, 3.558, -12.081], [-8.554, 3.197, -11.986], [-7.173, 1.144, -11.939], [-7.556, -4.593, -11.913], [-5.543, -1.102, -11.939], [-3.043, -1.166, -11.862], [-4.509, 5.888, -11.827], [-0.796, 0.039, -11.158], [-3.856, 1.005, -11.129], [-5.542, -3.377, -11.004], [-3.38, 7.76, -10.971], [-5.722, 2.802, -10.893], [-1.797, 2.448, -10.904], [-9.062, 0.1, -10.842], [-4.029, 0.115, -8.805], [-0.108, -0.018, -8.767], [-3.987, 7.008, -8.686], [-1.964, 3.412, -8.61], [-6.025, 3.436, -8.546], [-5.934, -3.467, -8.577], [-8.078, -0.01, -8.549], [-8.079, 4.609, -7.849], [-3.989, 4.65, -7.843], [-3.966, -2.219, -7.82], [-8.001, -2.348, -7.81], [-2.03, 8.141, -7.743], [-6.02, 1.122, -7.769], [-2.041, 1.132, -7.737], [-8.027, -2.317, -5.325], [-2.007, 8.11, -5.325], [-6.02, 1.158, -5.325], [-8.027, 4.634, -5.325], [-2.007, 1.158, -5.325], [-4.013, 4.634, -5.325], [-4.013, -2.317, -5.325], [-6.02, -1.158, -4.506], [-8.027, 2.317, -4.506], [-4.013, 2.317, -4.506], [-6.02, 5.793, -4.506], [-8.027, -4.634, -4.506], [-2.007, 5.793, -4.506], [-2.007, -1.158, -4.506], [-6.02, -1.158, -2.048], [-8.027, 2.317, -2.048], [-4.013, 2.317, -2.048], [-6.02, 5.793, -2.048], [-8.027, -4.634, -2.048], [-2.007, 5.793, -2.048], [-2.007, -1.158, -2.048], [-4.013, 0.0, -1.229], [-6.02, 3.476, -1.229], [-2.007, 3.476, -1.229], [-4.013, 6.951, -1.229], [-6.02, -3.476, -1.229], [-8.027, 0.0, -1.229], [-2.007, 10.427, -1.229], [-4.013, 0.0, 1.229], [-6.02, 3.476, 1.229], [-2.007, 3.476, 1.229], [-4.013, 6.951, 1.229], [-6.02, -3.476, 1.229], [-8.027, 0.0, 1.229], [0.0, 0.0, 1.229], [-2.007, 1.158, 2.048], [-4.013, 4.634, 2.048], [-8.027, -2.317, 2.048], [-2.007, 8.11, 2.048], [-4.013, -2.317, 2.048], [-6.02, 1.158, 2.048], [-8.027, 4.634, 2.048], [-2.007, 1.158, 4.506], [-4.013, 4.634, 4.506], [-8.027, -2.317, 4.506], [-2.007, 8.11, 4.506], [-4.013, -2.317, 4.506], [-6.02, 1.158, 4.506], [-8.027, 4.634, 4.506], [-8.027, -4.634, 5.325], [-2.007, 5.793, 5.325], [-6.02, -1.158, 5.325], [-8.027, 2.317, 5.325], [-2.007, -1.158, 5.325], [-4.013, 2.317, 5.325], [-6.02, 5.793, 5.325], [-7.97, 2.235, 7.769], [-6.082, 5.765, 7.783], [-2.058, 5.744, 7.814], [-1.986, -1.123, 7.732], [-4.051, 2.335, 7.811], [-6.058, -1.188, 7.864], [-7.977, -4.622, 7.793], [-9.953, 3.461, 8.503], [-4.131, 7.021, 8.582], [-3.986, 0.003, 8.593], [-6.06, 3.493, 8.777], [-1.994, 3.334, 8.75], [-8.122, -0.055, 8.762], [-5.997, -3.506, 8.802], [-4.298, 7.85, 10.86], [-7.659, -6.41, 10.85], [-3.335, 0.116, 10.916], [-2.619, 5.464, 11.037], [-2.031, 8.59, 11.176], [-6.335, 0.868, 11.153], [-6.456, 3.916, 11.141], [-1.773, 1.989, 11.163], [-5.732, -4.352, 11.29], [-5.494, 6.285, 12.799], [-7.784, -4.618, 12.872], [-4.79, 3.968, 12.934], [-8.775, 0.383, 12.964], [-3.808, -1.245, 12.9], [-8.17, -1.937, 13.055], [-9.257, 3.389, 13.211], [-4.219, 1.221, 13.233], [-2.337, 3.415, 13.167], [-5.809, -2.653, 13.212], [-3.359, 8.607, 13.396], [-6.929, 2.562, 13.622], [-3.609, -2.371, 15.076], [-8.191, -3.148, 15.146], [-9.226, 1.99, 15.181], [-4.604, 3.014, 15.173], [-7.31, 5.235, 15.199], [-2.896, 6.004, 15.206], [-1.875, 0.795, 15.216], [-6.316, -0.088, 15.255], [-5.902, -2.71, 16.679], [-6.915, 2.52, 16.65], [-2.377, 3.381, 16.702], [-3.423, 8.57, 16.683], [-4.394, 1.649, 17.511], [-5.419, 6.849, 17.518], [-8.908, 0.763, 17.527], [-7.904, -4.453, 17.513], [-3.9, -0.969, 17.433], [-4.894, 4.246, 17.506], [-8.398, -1.845, 17.498], [-9.429, 3.359, 17.489], [-6.399, -0.096, 18.274], [-7.41, 5.074, 18.258], [-2.891, 5.979, 18.251], [-1.892, 0.755, 18.258], [-6.902, 2.485, 19.812], [-5.881, -2.734, 19.788], [-3.36, 8.585, 19.822], [-2.355, 3.355, 19.815], [-4.139, 0.306, 19.812], [-5.142, 5.504, 19.825], [-8.67, -0.544, 19.836], [-7.662, -5.785, 19.822], [-6.418, -0.14, 21.325], [-7.395, 5.08, 21.34], [-2.893, 5.98, 21.328], [-1.884, 0.71, 21.38], [-4.874, 4.206, 22.192], [-3.902, -1.006, 22.12], [-9.402, 3.336, 22.143], [-8.439, -1.891, 22.15], [-4.411, 1.59, 22.17], [-5.383, 6.829, 22.13], [-8.909, 0.731, 22.22], [-7.9, -4.492, 22.146], [-6.889, 2.505, 22.959], [-5.91, -2.753, 22.902], [-3.373, 8.563, 23.036], [-2.385, 3.271, 22.952]]}, "structure_relaxed_in_r2scan": {"lattice_angstrom": [[-2.007, 10.427, 0.0], [-8.027, -6.951, 0.0], [-1.461, 2.844, 38.637]], "species": ["La", "La", "La", "La", "Pt", "Pt", "Pt", "Pt", "Pt", "Ge", "Pt", "Pt", "Ge", "Pt", "Pt", "Pt", "Ge", "Ge", "Pt", "Pt", "Ge", "Pt", "Ge", "Ge", "Ge", "Ge", "Ge", "Ge", "Ge", "Ge", "Ge", "Ge", "Ge", "Ge", "Ge", "Ge", "Ge", "Ge", "Ge", "Ge", "Ge", "Ge", "Ge", "Ge", "Ge", "Ge", "Ge", "Ge", "Ge", "Ge", "Ge", "Ge", "Ge", "Ge", "Ge", "Ge", "Ge", "Ge", "Ge", "Ge", "Ge", "Ge", "Ge", "Ge", "Ge", "Ge", "Ge", "Ge", "Ge", "Ge", "Ge", "Ge", "Ge", "Ge", "Ge", "Ge", "Ge", "Ge", "Ge", "Ge", "Ge", "Ge", "Ge", "Ge", "Ge", "Ge", "Ge", "Ge", "Ge", "Ge", "Ge", "Ge", "Ge", "Ge", "Ge", "Ge", "Ge", "Ge", "Ge", "Ge", "Ge", "Ge", "Ge", "Ge", "Ge", "Ge", "Ge", "Ge", "Ge", "Pt", "Pt", "Pt", "La", "Ge", "La", "Pt", "Ge", "Ge", "Pt", "Pt", "Ge", "Pt", "Ge", "Ge", "Ge", "Pt", "Pt", "Pt", "Pt", "Pt", "Pt", "Pt", "Pt", "Pt", "La", "La", "La", "La", "Pt", "Pt", "Pt", "Pt", "Pt", "Pt", "Pt", "Pt", "Pt", "Pt", "Pt", "Pt", "Pt", "Pt", "Pt", "Pt", "La", "La", "La", "La", "Pt", "Pt", "Pt", "Pt", "Pt", "Pt", "Pt", "Pt", "Pt", "Pt", "Pt", "Pt", "Pt", "Pt", "Pt", "Pt", "Pt", "Pt", "Pt", "Pt"], "cartesian_positions_angstrom": [[-1.501, 2.91, -14.261], [-4.953, -3.024, -14.27], [-5.753, 2.21, -14.21], [-2.361, 8.302, -14.217], [-4.189, 5.324, -14.117], [-8.654, 4.27, -14.066], [-7.632, -0.746, -14.052], [-3.243, -0.116, -14.026], [-1.926, 5.632, -12.52], [-7.731, -2.22, -12.146], [-6.75, 4.979, -12.052], [-3.685, 3.621, -12.002], [-8.515, 3.154, -11.913], [-7.04, 1.115, -11.759], [-7.588, -4.607, -11.908], [-5.55, -1.135, -11.905], [-3.004, -1.092, -11.837], [-4.536, 5.955, -11.807], [-0.732, 0.031, -11.078], [-3.979, 1.04, -11.189], [-5.558, -3.4, -10.986], [-3.399, 7.808, -10.918], [-5.728, 2.917, -10.819], [-1.846, 2.384, -10.897], [-9.064, 0.199, -10.829], [-4.051, 0.132, -8.835], [-0.099, -0.028, -8.702], [-4.008, 6.987, -8.648], [-1.97, 3.404, -8.617], [-6.036, 3.452, -8.47], [-5.955, -3.473, -8.554], [-8.057, -0.012, -8.549], [-8.093, 4.611, -7.827], [-3.978, 4.641, -7.833], [-3.978, -2.206, -7.84], [-8.015, -2.355, -7.814], [-2.027, 8.117, -7.75], [-6.021, 1.117, -7.76], [-2.06, 1.116, -7.74], [-8.027, -2.317, -5.325], [-2.007, 8.11, -5.325], [-6.02, 1.158, -5.325], [-8.027, 4.634, -5.325], [-2.007, 1.158, -5.325], [-4.013, 4.634, -5.325], [-4.013, -2.317, -5.325], [-6.02, -1.158, -4.506], [-8.027, 2.317, -4.506], [-4.013, 2.317, -4.506], [-6.02, 5.793, -4.506], [-8.027, -4.634, -4.506], [-2.007, 5.793, -4.506], [-2.007, -1.158, -4.506], [-6.02, -1.158, -2.048], [-8.027, 2.317, -2.048], [-4.013, 2.317, -2.048], [-6.02, 5.793, -2.048], [-8.027, -4.634, -2.048], [-2.007, 5.793, -2.048], [-2.007, -1.158, -2.048], [-4.013, 0.0, -1.229], [-6.02, 3.476, -1.229], [-2.007, 3.476, -1.229], [-4.013, 6.951, -1.229], [-6.02, -3.476, -1.229], [-8.027, 0.0, -1.229], [-2.007, 10.427, -1.229], [-4.013, 0.0, 1.229], [-6.02, 3.476, 1.229], [-2.007, 3.476, 1.229], [-4.013, 6.951, 1.229], [-6.02, -3.476, 1.229], [-8.027, 0.0, 1.229], [0.0, 0.0, 1.229], [-2.007, 1.158, 2.048], [-4.013, 4.634, 2.048], [-8.027, -2.317, 2.048], [-2.007, 8.11, 2.048], [-4.013, -2.317, 2.048], [-6.02, 1.158, 2.048], [-8.027, 4.634, 2.048], [-2.007, 1.158, 4.506], [-4.013, 4.634, 4.506], [-8.027, -2.317, 4.506], [-2.007, 8.11, 4.506], [-4.013, -2.317, 4.506], [-6.02, 1.158, 4.506], [-8.027, 4.634, 4.506], [-8.027, -4.634, 5.325], [-2.007, 5.793, 5.325], [-6.02, -1.158, 5.325], [-8.027, 2.317, 5.325], [-2.007, -1.158, 5.325], [-4.013, 2.317, 5.325], [-6.02, 5.793, 5.325], [-8.025, 2.306, 7.808], [-6.1, 5.838, 7.778], [-2.079, 5.81, 7.819], [-1.984, -1.102, 7.709], [-4.084, 2.37, 7.785], [-6.076, -1.146, 7.857], [-8.019, -4.582, 7.76], [-10.026, 3.526, 8.536], [-4.151, 7.085, 8.616], [-3.983, 0.029, 8.552], [-6.06, 3.574, 8.757], [-2.03, 3.393, 8.654], [-8.138, -0.009, 8.766], [-6.061, -3.464, 8.75], [-4.35, 7.887, 10.926], [-7.922, -6.428, 10.907], [-3.498, 0.122, 10.897], [-2.742, 5.393, 11.037], [-2.05, 8.52, 11.184], [-6.365, 1.1, 11.033], [-6.006, 4.331, 11.084], [-1.922, 2.007, 10.973], [-5.873, -4.451, 11.12], [-5.222, 6.192, 13.018], [-7.67, -4.763, 13.007], [-4.642, 3.803, 13.04], [-8.778, 0.199, 12.959], [-3.733, -1.318, 12.902], [-8.059, -2.086, 13.05], [-9.182, 3.262, 13.177], [-4.267, 1.109, 13.288], [-2.174, 3.308, 13.09], [-5.669, -2.841, 13.032], [-3.284, 8.51, 13.448], [-6.85, 2.445, 13.587], [-3.62, -2.373, 15.108], [-8.22, -3.184, 15.196], [-9.141, 1.962, 15.19], [-4.594, 2.902, 15.258], [-7.288, 5.213, 15.207], [-2.876, 5.915, 15.239], [-1.837, 0.767, 15.22], [-6.324, -0.172, 15.25], [-5.9, -2.74, 16.747], [-6.894, 2.465, 16.734], [-2.379, 3.324, 16.791], [-3.391, 8.558, 16.657], [-4.383, 1.602, 17.592], [-5.384, 6.813, 17.521], [-8.898, 0.718, 17.55], [-7.883, -4.5, 17.521], [-3.881, -1.005, 17.455], [-4.889, 4.208, 17.55], [-8.401, -1.884, 17.542], [-9.407, 3.326, 17.504], [-6.39, -0.152, 18.29], [-7.39, 5.057, 18.285], [-2.88, 5.942, 18.295], [-1.872, 0.706, 18.273], [-6.88, 2.45, 19.834], [-5.876, -2.768, 19.836], [-3.358, 8.54, 19.826], [-2.348, 3.312, 19.87], [-4.12, 0.213, 19.856], [-5.131, 5.488, 19.874], [-8.655, -0.595, 19.891], [-7.643, -5.809, 19.852], [-6.404, -0.166, 21.389], [-7.383, 5.045, 21.407], [-2.886, 5.932, 21.403], [-1.876, 0.669, 21.406], [-4.879, 4.177, 22.262], [-3.896, -1.031, 22.209], [-9.397, 3.303, 22.18], [-8.425, -1.925, 22.244], [-4.387, 1.561, 22.192], [-5.375, 6.792, 22.206], [-8.89, 0.688, 22.253], [-7.884, -4.534, 22.2], [-6.903, 2.456, 22.959], [-5.892, -2.807, 22.947], [-3.356, 8.518, 22.996], [-2.377, 3.236, 23.002]]}}], "notes_on_the_results": {"notes": ["the chemical potentials given are in the middle of the range that the two crystals allow; the search could add or remove atoms at those, as if from a reservoir, and the interface energy includes what that gained; had the two crystals been their only source, with pure elements left over, the same cells would give about 0.2 J/m², or less if those elements reacted in turn", "at hole barriers under 0.02 eV the Fermi level is inside r²SCAN's own valence band, whose holes may hold the barrier up", "in all of its cells the two crystals have mixed, so the interface isn't abrupt: the barrier there is that of the mixed layer found, and not of the contact's own crystal and face, and the interface energy includes the heat of that reaction, as far as this thin cell and short search let it go"]}, "run_times": ["structure search with the learned potential PET-MAD, 6 runs (126 to 200 atoms): 568 to 995 s each on 16 vCPUs (AMD EPYC).", "r²SCAN relaxation in our DFT code, 3 runs (126 to 177 atoms): 161 to 477 s each on 16 vCPUs (AMD EPYC, Intel Xeon).", "r²SCAN single point in our DFT code (126 atoms): 860 s on 16 vCPUs (Intel Xeon).", "r²SCAN single point in our DFT code, 3 runs (136 to 178 atoms): 125 to 362 s each on 60 vCPUs (AMD EPYC).", "r²SCAN relaxation in our DFT code (178 atoms): 284 s on 60 vCPUs (AMD EPYC)."]}